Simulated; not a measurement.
{"material": "amorphous In₂Si₂O₇ on GaN", "family": "amorphous insulators on GaN and silicon carbide", "design": {"channel": "GaN", "host": "In", "guest": "Si", "share": 0.5, "nitrogen": 0}, "what": "one cell of amorphous In₂Si₂O₇", "formula": "In22O77Si22", "method": "Quenched from the melt with the learned potential PET-MAD, which also gave the vibrations, and relaxed with its cell in r²SCAN (our DFT code). The gap with vibrations is from one snapshot, so its difference from the gap at rest is noisy. A gap is at Γ. It passes over one filled level for every 20 anions, and up to as many empty ones that are spread over fewer than ten atoms. The optical permittivity is from r²SCAN in VASP.", "check_against_measurements": {"summary": "Barriers for holes were compared with 18 photoemission values from three groups, mostly of simple oxides on GaN. A change of insulator within one group's values was 0.63 eV off, against 1.03 eV for predicting no change, but among the metal oxides alone it was hardly better than predicting no change. Barriers for electrons failed the same check (1.6 eV off, no better than no change), and oxynitrides, the interface's own dipole and the other properties are unchecked.", "properties": {"barrier for holes": {"bar": "missed, with an error in a change of 0.63 eV, where 0.5 was allowed and predicting no change gives 1.03", "least_change_taken_as_resolved": "0.65 eV"}}, "failed": {"barrier for electrons": "an error in a change of 1.63 eV, against a bar of 0.50 and 1.60 for predicting no change"}}, "known_limit": "Against 12 measured cases on GaN and SiC, ten of this method's conduction edges were within about 0.8 eV, as often high as low. MgO's was about 3 eV too low, and that of an oxide of Al and Ti 1.5 eV too high. So a change in the barrier for electrons between insulators was no better than predicting none.", "caveats": ["By our own rule, a cell is partly crystallised if its cations' strongest Bragg peak is over half a perfect crystal's. Glassy ones have 0.15 to 0.4 of it, and some lie between.", "The hybrid's gaps of these glasses can miss those of real films by about 2 eV either way. Silica's is 9.9 eV against a measured 8.9 (Afanas'ev and Stesmans, 2000), and MgO's barriers on GaN are 2.3 eV for holes and 0.1 for electrons, against a measured 1.2 and 2.8 (Supardan and colleagues, 2019)."], "quench_ps": 14.1, "partly_crystallised": false, "density_g_cm3": 4.243, "optical_permittivity_zz": 2.937, "gap_ev": {"r2scan": 2.684, "hse06": 3.783, "dielectric_dependent_pbe0": 5.429, "dielectric_dependent_pbe0_with_vibrations": 5.305}, "cations": {"In": {"anions_around": 5.182, "median_bond_angstrom": 2.15}, "Si": {"anions_around": 4.0, "median_bond_angstrom": 1.628}}, "largest_force_left_ev_angstrom": 0.049, "structure_from_learned_potential": {"lattice_angstrom": [[11.979, 0.0, 0.0], [0.0, 11.979, 0.0], [0.0, 0.0, 11.979]], "sites_fractional": [["O", 0.2563, 0.8184, 0.2894], ["O", 0.9141, 0.4517, 0.4984], ["O", 0.6828, 0.5095, 0.7673], ["Si", 0.2153, 0.5169, 0.6304], ["Si", 0.1508, 0.9061, 0.8509], ["Si", 0.5746, 0.4403, 0.8171], ["In", 0.5093, 0.6662, 0.9782], ["O", 0.7028, 0.6705, 0.0342], ["O", 0.3829, 0.6129, 0.3642], ["O", 0.6951, 0.8459, 0.169], ["Si", 0.2554, 0.869, 0.4153], ["In", 0.8635, 0.6907, 0.982], ["O", 0.2594, 0.9541, 0.7871], ["Si", 0.6745, 0.7057, 0.1615], ["O", 0.0126, 0.6631, 0.9082], ["O", 0.5218, 0.8517, 0.316], ["In", 0.7854, 0.49, 0.6186], ["O", 0.4983, 0.5113, 0.9049], ["In", 0.1118, 0.4651, 0.2417], ["O", 0.0531, 0.1921, 0.7857], ["O", 0.2791, 0.1134, 0.6323], ["In", 0.4036, 0.439, 0.3102], ["In", 0.385, 0.7254, 0.218], ["O", 0.2739, 0.4474, 0.201], ["In", 0.0122, 0.6779, 0.7319], ["O", 0.9923, 0.3802, 0.9096], ["In", 0.5107, 0.3656, 0.5523], ["O", 0.3562, 0.3692, 0.4807], ["O", 0.858, 0.1118, 0.1783], ["O", 0.9005, 0.7747, 0.6254], ["O", 0.5338, 0.9942, 0.1493], ["O", 0.183, 0.82, 0.9521], ["In", 0.9383, 0.2002, 0.6446], ["O", 0.6971, 0.9941, 0.3112], ["O", 0.852, 0.2156, 0.4898], ["O", 0.6122, 0.0104, 0.5534], ["O", 0.6689, 0.9329, 0.7531], ["In", 0.8312, 0.4402, 0.8479], ["O", 0.2232, 0.2396, 0.9551], ["O", 0.1633, 0.606, 0.7155], ["O", 0.3747, 0.148, 0.8231], ["O", 0.3324, 0.5689, 0.5809], ["In", 0.8924, 0.9198, 0.7378], ["Si", 0.564, 0.2211, 0.3257], ["Si", 0.6055, 0.9263, 0.2408], ["Si", 0.3384, 0.0529, 0.7339], ["O", 0.2487, 0.1692, 0.3988], ["Si", 0.3473, 0.1905, 0.9481], ["O", 0.778, 0.377, 0.3327], ["O", 0.5682, 0.7664, 0.8581], ["O", 0.236, 0.4854, 0.9224], ["O", 0.5383, 0.3488, 0.3695], ["Si", 0.8764, 0.2027, 0.0841], ["O", 0.98, 0.1675, 0.0042], ["Si", 0.5868, 0.0227, 0.6878], ["In", 0.7378, 0.1908, 0.8422], ["Si", 0.3722, 0.6649, 0.4945], ["O", 0.9063, 0.7744, 0.1401], ["O", 0.5827, 0.2125, 0.1961], ["O", 0.1339, 0.9277, 0.4337], ["O", 0.9704, 0.5824, 0.2613], ["O", 0.0648, 0.2929, 0.5655], ["O", 0.3442, 0.6429, 0.0571], ["Si", 0.78, 0.7449, 0.5678], ["In", 0.3594, 0.4506, 0.0366], ["O", 0.2789, 0.7651, 0.4972], ["O", 0.8016, 0.7999, 0.8491], ["O", 0.0691, 0.4903, 0.0803], ["O", 0.9189, 0.329, 0.1219], ["O", 0.349, 0.9661, 0.4335], ["O", 0.0584, 0.9497, 0.2147], ["Si", 0.0393, 0.4027, 0.4872], ["O", 0.2298, 0.392, 0.6878], ["O", 0.6732, 0.1943, 0.4034], ["O", 0.1155, 0.7051, 0.1476], ["Si", 0.9992, 0.709, 0.2192], ["In", 0.8263, 0.5379, 0.3534], ["O", 0.6443, 0.3494, 0.8976], ["O", 0.0638, 0.3649, 0.3616], ["In", 0.5906, 0.3181, 0.0657], ["O", 0.7762, 0.6241, 0.5051], ["O", 0.9043, 0.5424, 0.7286], ["O", 0.0088, 0.7774, 0.3357], ["O", 0.9171, 0.9714, 0.3717], ["O", 0.62, 0.143, 0.7337], ["In", 0.8484, 0.9473, 0.2086], ["In", 0.7785, 0.0377, 0.4693], ["O", 0.8787, 0.0376, 0.6146], ["Si", 0.0053, 0.1128, 0.8857], ["In", 0.1812, 0.8724, 0.1231], ["In", 0.5614, 0.8586, 0.4843], ["In", 0.2402, 0.2548, 0.5488], ["O", 0.4901, 0.7155, 0.5317], ["O", 0.7391, 0.843, 0.4852], ["O", 0.8271, 0.3016, 0.7393], ["Si", 0.9623, 0.4249, 0.0346], ["In", 0.1681, 0.6327, 0.9835], ["O", 0.131, 0.4983, 0.5228], ["O", 0.6894, 0.7343, 0.6709], ["Si", 0.4004, 0.0033, 0.1277], ["O", 0.4562, 0.9896, 0.7004], ["O", 0.6893, 0.3697, 0.5381], ["O", 0.5032, 0.3871, 0.7177], ["O", 0.4706, 0.136, 0.3748], ["O", 0.882, 0.0659, 0.8417], ["In", 0.1544, 0.3487, 0.8427], ["Si", 0.3444, 0.0866, 0.3634], ["O", 0.7283, 0.6439, 0.2636], ["O", 0.3703, 0.08, 0.0235], ["O", 0.4963, 0.4453, 0.1469], ["Si", 0.6755, 0.8, 0.7899], ["O", 0.0873, 0.0087, 0.9138], ["O", 0.8536, 0.506, 0.0089], ["Si", 0.7578, 0.298, 0.4383], ["Si", 0.0344, 0.9117, 0.3449], ["O", 0.3553, 0.8773, 0.1042], ["O", 0.3296, 0.052, 0.2321], ["O", 0.5388, 0.6975, 0.1499], ["O", 0.76, 0.2187, 0.0124], ["O", 0.4318, 0.2893, 0.9877], ["O", 0.0568, 0.8538, 0.7662]]}, "structure_after_r2scan": {"lattice_angstrom": [[12.264, -0.049, 0.215], [-0.049, 11.724, 0.181], [0.215, 0.181, 11.916]], "sites_fractional": [["O", 0.2481, 0.8123, 0.2874], ["O", 0.9179, 0.4582, 0.5001], ["O", 0.6943, 0.4734, 0.7906], ["Si", 0.2117, 0.5285, 0.6671], ["Si", 0.1532, 0.8993, 0.8379], ["Si", 0.5757, 0.4147, 0.8245], ["In", 0.5108, 0.6482, 0.9857], ["O", 0.703, 0.6569, 0.0449], ["O", 0.3782, 0.6159, 0.3732], ["O", 0.6857, 0.8441, 0.1626], ["Si", 0.2456, 0.8758, 0.4072], ["In", 0.8578, 0.6857, 0.9815], ["O", 0.2592, 0.9643, 0.7817], ["Si", 0.6656, 0.7017, 0.1671], ["O", 0.0082, 0.6736, 0.9093], ["O", 0.5216, 0.8486, 0.3217], ["In", 0.7921, 0.4678, 0.6338], ["O", 0.5156, 0.4845, 0.9268], ["In", 0.1142, 0.5137, 0.2491], ["O", 0.0514, 0.1864, 0.7763], ["O", 0.2824, 0.1253, 0.6216], ["In", 0.3939, 0.4331, 0.3257], ["In", 0.3801, 0.7183, 0.2198], ["O", 0.2684, 0.4626, 0.2198], ["In", 0.0153, 0.6637, 0.7309], ["O", 0.0081, 0.3849, 0.9162], ["In", 0.5219, 0.3568, 0.5551], ["O", 0.3685, 0.3814, 0.4974], ["O", 0.8232, 0.1041, 0.1306], ["O", 0.9026, 0.7631, 0.6289], ["O", 0.5333, 0.9965, 0.1497], ["O", 0.1898, 0.8136, 0.9419], ["In", 0.9448, 0.1955, 0.6321], ["O", 0.697, 0.988, 0.3083], ["O", 0.8529, 0.2088, 0.4838], ["O", 0.6216, 0.991, 0.5508], ["O", 0.6522, 0.9457, 0.7694], ["In", 0.8444, 0.4164, 0.8648], ["O", 0.2124, 0.2, 0.9535], ["O", 0.1781, 0.6156, 0.7657], ["O", 0.3732, 0.1636, 0.812], ["O", 0.3113, 0.5792, 0.5899], ["In", 0.907, 0.9103, 0.7366], ["Si", 0.573, 0.2237, 0.3206], ["Si", 0.6027, 0.9259, 0.2407], ["Si", 0.3392, 0.0652, 0.7251], ["O", 0.2699, 0.2035, 0.3799], ["Si", 0.341, 0.1793, 0.9444], ["O", 0.7871, 0.3787, 0.3318], ["O", 0.5731, 0.7569, 0.8675], ["O", 0.2384, 0.4672, 0.9278], ["O", 0.5402, 0.3482, 0.3711], ["Si", 0.8828, 0.2055, 0.0615], ["O", 0.9906, 0.1571, 0.9975], ["Si", 0.5851, 0.0252, 0.6788], ["In", 0.7341, 0.1814, 0.8234], ["Si", 0.3638, 0.6717, 0.5], ["O", 0.9007, 0.7849, 0.1332], ["O", 0.6053, 0.2235, 0.1905], ["O", 0.1233, 0.9302, 0.4237], ["O", 0.9516, 0.5893, 0.2591], ["O", 0.0689, 0.3059, 0.5619], ["O", 0.3427, 0.6396, 0.0537], ["Si", 0.7849, 0.7392, 0.5749], ["In", 0.3384, 0.448, 0.0584], ["O", 0.2772, 0.7777, 0.498], ["O", 0.7971, 0.8066, 0.8508], ["O", 0.0785, 0.4894, 0.0873], ["O", 0.9315, 0.3167, 0.124], ["O", 0.3302, 0.9808, 0.4155], ["O", 0.0692, 0.9541, 0.2004], ["Si", 0.0457, 0.4369, 0.5137], ["O", 0.226, 0.3935, 0.698], ["O", 0.6755, 0.1909, 0.4007], ["O", 0.1054, 0.7017, 0.1521], ["Si", 0.9857, 0.7184, 0.2156], ["In", 0.8153, 0.5439, 0.3638], ["O", 0.6058, 0.2936, 0.8929], ["O", 0.123, 0.4475, 0.4038], ["In", 0.5573, 0.3221, 0.0618], ["O", 0.767, 0.6137, 0.5238], ["O", 0.8973, 0.5392, 0.7443], ["O", 0.9932, 0.7868, 0.331], ["O", 0.918, 0.9906, 0.3492], ["O", 0.628, 0.1524, 0.6989], ["In", 0.8388, 0.9477, 0.1977], ["In", 0.7838, 0.0293, 0.466], ["O", 0.887, 0.0276, 0.6081], ["Si", 0.0018, 0.1025, 0.8774], ["In", 0.1864, 0.8633, 0.1152], ["In", 0.5808, 0.8347, 0.4827], ["In", 0.2405, 0.2707, 0.5398], ["O", 0.4806, 0.7111, 0.5422], ["O", 0.7556, 0.8325, 0.4774], ["O", 0.8359, 0.2991, 0.7256], ["Si", 0.9744, 0.4248, 0.0438], ["In", 0.1682, 0.6256, 0.9547], ["O", 0.0941, 0.5341, 0.5985], ["O", 0.6885, 0.7518, 0.6734], ["Si", 0.4053, 0.0017, 0.1206], ["O", 0.4549, 0.0034, 0.6908], ["O", 0.6943, 0.3644, 0.5363], ["O", 0.5056, 0.4018, 0.7152], ["O", 0.4774, 0.1324, 0.3591], ["O", 0.8796, 0.0599, 0.837], ["In", 0.1579, 0.3281, 0.8517], ["Si", 0.3483, 0.102, 0.3458], ["O", 0.7124, 0.6491, 0.2788], ["O", 0.3867, 0.0621, 0.001], ["O", 0.4764, 0.441, 0.1593], ["Si", 0.6736, 0.8094, 0.7973], ["O", 0.073, 0.9893, 0.9002], ["O", 0.8667, 0.5027, 0.019], ["Si", 0.7603, 0.293, 0.4354], ["Si", 0.0314, 0.9219, 0.3303], ["O", 0.3582, 0.8727, 0.109], ["O", 0.3349, 0.0708, 0.2135], ["O", 0.5337, 0.6888, 0.1546], ["O", 0.8007, 0.2577, 0.9659], ["O", 0.4001, 0.2832, 0.0063], ["O", 0.0706, 0.8447, 0.747]]}, "run_times": ["r²SCAN and HSE06 on the channel's crystal in our DFT code (4 atoms): 11 s on 16 vCPUs (Intel Xeon).", "melt, quench and vibrations of the glass with PET-MAD, 6 runs (121 atoms): 1,505 to 3,036 s each on 4 vCPUs (AMD EPYC, Intel Xeon).", "r²SCAN relaxation of the glass in our DFT code, 6 runs (121 atoms): 483 to 802 s each on 16 vCPUs (AMD EPYC, Intel Xeon).", "levels of the glass in our DFT code, once with HSE06 and twice with dielectric-dependent PBE0, 6 runs (121 atoms): 249 to 633 s each on 16 vCPUs (AMD EPYC, Intel Xeon).", "melt and quench of the insulator on the channel with PET-MAD, 10 runs (298 atoms): 911 to 1,715 s each on 16 vCPUs (AMD EPYC, Intel Xeon).", "r²SCAN relaxation of the stack in our DFT code, 10 runs (388 atoms): 369 to 1,154 s each on 16 vCPUs (AMD EPYC, Intel Xeon)."]}